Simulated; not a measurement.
{"title": "On β-ZrF₄(100) with one added ZrF₄ unit, one Zr atom takes 1 CF₃COO in exchange for the surface's halide", "sort": "ligand exchange", "process": "A model of a step in thermal atomic layer etching. Materials and reagents are varied systematically, so this pair needn't be a known or workable etch.", "surface": "β-ZrF₄(100) with one added ZrF₄ unit. The reacting atom is the added Zr. As prepared it has 6 F as neighbours, of which 2 F are terminal. But the starting surface here is a rebuilt form that a search found, 0.06 eV below the prepared one in r²SCAN+rVV10, in which the Zr atom has 6 F as neighbours.", "notation": "Each energy is that of its equation's right side less the left, so it's negative where energy is released. What isn't in square brackets is a gas.", "series": [{"series": "On fluorides and fluorinated surfaces, a metal atom takes 1 CF₃COO in exchange for the surface's halide", "what_changes": "the surface", "here": "β-ZrF₄(100) with one added ZrF₄ unit"}, {"series": "On β-ZrF₄(100) with one added ZrF₄ unit, one Zr atom takes 1 of an anionic ligand in exchange for the surface's halide", "what_changes": "the ligand", "here": "CF₃COO"}, {"series": "On β-ZrF₄(100) with one added ZrF₄ unit, one Zr atom takes one CF₃COO after another", "what_changes": "their number", "here": 1}], "method": {"slab": "The slab was cut from the crystal, at r²SCAN+rVV10's lattice, as a stoichiometric and nonpolar one whose ending the learned potential PET-MAD chose. Both its sides were relaxed in r²SCAN+rVV10 before its lowest atoms were held. One formula unit was then put on top, in the lowest place that the potential found, as a model of a rough surface. A search with that potential then led to a lower form of its top, which DFT confirmed and relaxed. For this record DFT relaxed all but the 54 held atoms of the slab's 165 (Zr₃₃F₁₃₂), in a periodic cell of 12.59 by 12.59 Å at 75° (1.54 nm²) that is 35 Å high.", "dft": "Plane-wave PAW DFT in our DFT code, with a cutoff of 570 eV (around which the plane waves fade out), the Γ point alone, Gaussian smearing of 0.02 eV and a dipole correction. Each gas is one molecule in a box, at the same cutoff. Structures were converged on r²SCAN+rVV10's own forces, to 0.03 eV/Å unless a doubt says otherwise, by our optimiser, in which a learned potential only chooses the next point. Each energy is then a single point with a search for lower electronic states, magnetic ones included. The values in HSE06-D3(BJ), rev-vdW-DF2, RPBE and ωB97M-V are such single points on r²SCAN+rVV10's structures, and not those methods' own minima or saddles. RPBE has no dispersion term, so can put a state that dispersion binds, as it does a large adsorbed molecule, far too high.", "search": "Each changed surface was searched with the potential PET-MAD-S 1.6, learned from r²SCAN without spin, with D3(BJ) added, in 144 to 480 relaxations from random starts, short hot dynamics, ligands placed anew and hops of anions. Only forms in which every ligand is whole and bonded to the reacting atom, and no other metal atom has moved by over 1.6 Å, were counted. Those counts include a deeper search, from new starts and with more moves of anions, for the surface without its Zr atom and 4 F. The vacancy was also searched without the limit on moves, which gained 0.1 eV at most. More starts were then made from these states' forms and their relatives' (with other ligands, or more or fewer, on this slab or a like one), and most were first relaxed and ranked with a second learned potential. Such a start led DFT to the given form of [the starting surface] and [the surface with 1 CF₃COO on its Zr atom and 1 F fewer]. This record's counts and times leave out that ranking, and the starts that weren't kept. Molecules' shapes and spins were searched with the learned potential OrbMol-v2. DFT relaxed the lowest one or few of each, and its own lowest is given. A lower form may exist.", "crystal": "The bulk crystal is ZrF₄ in the space group C2/c, relaxed in r²SCAN+rVV10, with a 3×3×4 mesh of k-points."}, "known_errors": ["This sort missed our check against the temperatures at which chlorosilanes and TiCl₄ begin to etch fluoride powders, which tests only an order. Over 17 cases, the energy of an atom's whole removal from one flat face in r²SCAN+rVV10 put 28 of 38 like pairs (74%) in the measured order, where the mark was 75% and chance gives 50%. Those cases rest on seven slabs, and no other ligand or sort of surface was tested.", "A search with twice the effort and another seed led DFT to a form of one of the changed surfaces over 0.1 eV lower in 11 of 46 repeated cases (by up to 1.33 eV). Those repeats were made without any deeper search. On halides, slabs with 1.5 to 2.1 times the atoms changed 12 cases' energies by 0.076 eV on average (2.1% of their mean size), and by at most 0.22. VASP, on the same structures and where it found the same total moments, changed 26 cases' energies by 0.035 eV on average (1.3% of their mean size), and by at most 0.18. A finer k-mesh changed 24 cases' energies by 0.007 eV on average (0.2% of their mean size), and by at most 0.08.", "With two or more ligands on the atom, one search alone can miss a far lower form. ", "Molecules and crystals passed our check of the changes between like cases, against measured or tabulated enthalpies, which include the vibrations that these energies lack. r²SCAN+rVV10's mean errors, with their shares of the enthalpies' mean size, were 0.17 eV (5%) for 19 sublimations of halides, 0.10 eV (9%) for 13 gaseous dimers and adducts, 0.31 eV (33%) for 9 gas reactions that each exchange two to four F for Cl (half of it from InF₃ alone) and 0.33 eV (35%) for 4 reactions that form gaseous acetylacetonates. In the first two groups its values mostly lie above the enthalpies. On r²SCAN+rVV10's structures the four shares were 4, 8, 50 and 52% in HSE06-D3(BJ); 11, 10, 39 and 46% in rev-vdW-DF2; 43, 42, 41 and 53% in RPBE; 4, 5, 35 and 24% in ωB97M-V.", "Energies are electronic ones, extrapolated to no smearing, with no zero-point, thermal or entropy terms and no spin–orbit coupling. They hold for this slab and coverage, and the slab's size wasn't varied for this case.", "These are differences between minima. No barrier was calculated, nor any decomposition of the ligands, and each gas is the one written molecule, though some would condense or form larger ones."], "values": [{"quantity": "energy to take up the last ligand from its acid", "definition": "[the starting surface] + CF₃COOH → [the surface with 1 CF₃COO on its Zr atom and 1 F fewer] + HF", "eV": {"r²SCAN+rVV10": -0.56, "HSE06-D3(BJ)": -0.65, "rev-vdW-DF2": -0.52, "RPBE": -0.26, "ωB97M-V": -0.58}, "agreement": "The 4 methods with dispersion agree on the sign, and span 0.13 eV, or 23% of r²SCAN+rVV10's value. RPBE, without dispersion, has the same sign as r²SCAN+rVV10."}, {"quantity": "energy for the atom to leave with its ligands", "definition": "[the surface with 1 CF₃COO on its Zr atom and 1 F fewer] → [the surface without its Zr atom and 4 F] + ZrF₃(CF₃COO)", "eV": {"r²SCAN+rVV10": 2.92, "HSE06-D3(BJ)": 2.47, "rev-vdW-DF2": 2.05, "RPBE": -0.15, "ωB97M-V": 2.96}, "agreement": "The 4 methods with dispersion agree on the sign, and span 0.91 eV, or 31% of r²SCAN+rVV10's value. RPBE, without dispersion, has the opposite sign to r²SCAN+rVV10."}, {"quantity": "energy for the atom to leave as its plain halide", "definition": "[the starting surface] → [the surface without its Zr atom and 4 F] + ZrF₄", "eV": {"r²SCAN+rVV10": 2.1, "HSE06-D3(BJ)": 1.54, "rev-vdW-DF2": 1.21, "RPBE": -0.87, "ωB97M-V": 2.12}, "agreement": "The 4 methods with dispersion agree on the sign, and span 0.91 eV, or 43% of r²SCAN+rVV10's value. RPBE, without dispersion, has the opposite sign to r²SCAN+rVV10."}, {"quantity": "energy of the whole removal from this site", "definition": "[the starting surface] + CF₃COOH → [the surface without its Zr atom and 4 F] + ZrF₃(CF₃COO) + HF", "eV": {"r²SCAN+rVV10": 2.36, "HSE06-D3(BJ)": 1.82, "rev-vdW-DF2": 1.54, "RPBE": -0.4, "ωB97M-V": 2.38}, "agreement": "The 4 methods with dispersion agree on the sign, and span 0.84 eV, or 36% of r²SCAN+rVV10's value. RPBE, without dispersion, has the opposite sign to r²SCAN+rVV10."}, {"quantity": "energy of the whole removal from the bulk crystal", "definition": "[one Zr atom's share of the bulk crystal] + CF₃COOH → ZrF₃(CF₃COO) + HF", "eV": {"r²SCAN+rVV10": 2.85, "HSE06-D3(BJ)": 2.57, "rev-vdW-DF2": 2.21, "RPBE": 0.84, "ωB97M-V": 2.88}, "agreement": "The 4 methods with dispersion agree on the sign, and span 0.67 eV, or 24% of r²SCAN+rVV10's value. RPBE, without dispersion, has the same sign as r²SCAN+rVV10."}], "notes": ["HSE06-D3(BJ), rev-vdW-DF2 and above all RPBE put the prepared surface below the rebuilt one, which shifts their values wherever only one side is rebuilt.", "With 1 CF₃COO, 1 of the surface's own F has gone to a new site, and that state's energy includes this, on which the methods can differ much."], "states": {"about": "All of these are r²SCAN+rVV10's, unless a key names another method. An atom's number is its place in the cell, and a bonded neighbour is any atom within about 1.3 times the sum of the covalent radii. A slab's gap and edges are those of the whole thin slab at its k-points, surface states and underside included, so they aren't the material's own. Where a molecule has no bound empty level, its LUMO is a state of its box. The dipole is the whole cell's, and is positive where its positive end is on top. Numbers differ from state to state. Positions are those of the reacting atom, its ligands and their bonded neighbours, or of the atoms around a vacancy, with the vacuum along +z.", "each": [{"state": "the starting surface", "formula": "Zr₃₃F₁₃₂", "other_starts_relaxed_by_dft_lie_higher_by_eV": [0.06], "bonded_neighbours_Å": {"Zr161": "F164 1.88, F146 2.00, F165 2.04, F162 2.07, F141 2.07, F163 2.08"}, "bonds_that_tie_it_to_the_surface_Å": {"Zr161": [2.0, 2.04, 2.07, 2.07, 2.08]}, "bader_charges_e": {"Zr161": 2.88}, "gap_eV": {"r²SCAN+rVV10": 5.35, "HSE06-D3(BJ)": 6.89}, "band_edges_from_the_vacuum_eV": {"r²SCAN+rVV10": {"highest_filled": -10.2, "lowest_empty": -4.84}, "HSE06-D3(BJ)": {"highest_filled": -11.37, "lowest_empty": -4.48}}, "dipole_e_Å": 0.36, "positions_Å": "F141 9.02 8.54 17.37; F146 10.94 7.50 18.76; Zr161 9.47 8.69 19.39; F162 7.69 9.72 19.18; F163 10.50 10.39 18.79; F164 9.75 8.88 21.24; F165 8.31 7.00 19.41"}, {"state": "the surface with 1 CF₃COO on its Zr atom and 1 F fewer", "formula": "Zr₃₃C₂O₂F₁₃₄", "other_starts_relaxed_by_dft_lie_higher_by_eV": [0.19, 0.24, 0.34, 0.36], "bonded_neighbours_Å": {"Zr161": "F162 1.88, F163 1.98, F164 2.05, F146 2.07, F141 2.09, O165 2.15"}, "bonds_that_tie_it_to_the_surface_Å": {"Zr161": [1.98, 2.05, 2.07, 2.09]}, "ligands'_bonds_to_metal_atoms_Å": ["CF₃COO: O165–Zr161 2.15, O171–Zr26 2.15"], "rise_from_its_starting_place_Å": 0.29, "bader_charges_e": {"Zr161": 2.86, "O165": -1.25, "O171": -1.24, "sum over the ligands": -0.68}, "gap_eV": {"r²SCAN+rVV10": 4.68, "HSE06-D3(BJ)": 6.02}, "band_edges_from_the_vacuum_eV": {"r²SCAN+rVV10": {"highest_filled": -9.55, "lowest_empty": -4.88}, "HSE06-D3(BJ)": {"highest_filled": -10.54, "lowest_empty": -4.52}}, "dipole_e_Å": 0.33, "positions_Å": "Zr26 12.36 7.23 17.06; F141 7.86 9.54 18.88; F146 10.56 7.52 18.23; Zr161 9.55 8.60 19.68; F162 9.01 8.79 21.47; F163 10.27 10.25 18.85; F164 8.32 6.99 19.37; O165 11.52 8.37 20.52; C166 12.68 8.06 20.16; C167 13.78 8.25 21.23; F168 13.62 9.41 21.86; F169 14.99 8.20 20.70; F170 13.66 7.26 22.12; O171 13.05 7.58 19.07"}, {"state": "CF₃COOH", "formula": "C₂HO₂F₃", "bonded_neighbours_Å": {"H1": "O2 0.97"}, "bader_charges_e": {"H1": 0.61, "O8": -1.18}}, {"state": "HF", "formula": "HF", "bonded_neighbours_Å": {"H1": "F2 0.92"}, "bader_charges_e": {"H1": 0.72, "F2": -0.72}}, {"state": "the surface without its Zr atom and 4 F", "formula": "Zr₃₂F₁₂₈", "other_starts_relaxed_by_dft_lie_higher_by_eV": [0.28], "bonded_neighbours_Å": {"F141": "Zr21 1.88", "F160": "Zr23 1.87", "Zr21": "F141 1.88, F142 1.91, F114 2.12, F111 2.14, F127 2.17, F110 2.21, F128 2.25", "Zr30": "F147 1.87, F128 2.02, F117 2.04, F134 2.04, F139 2.05, F109 2.12", "Zr26": "F148 1.87, F118 2.07, F122 2.08, F120 2.08, F125 2.10, F126 2.15, F121 2.20", "Zr22": "8 F at 2.07 to 2.14"}, "gap_eV": {"r²SCAN+rVV10": 5.56, "HSE06-D3(BJ)": 7.06}, "dipole_e_Å": 0.02, "positions_Å": "Zr21 5.99 9.62 17.95; Zr22 8.85 8.41 15.14; Zr26 12.36 7.21 17.04; Zr30 7.30 5.73 17.91; F141 6.92 10.15 19.50; F160 11.33 11.30 18.92"}, {"state": "ZrF₃(CF₃COO)", "formula": "ZrC₂O₂F₆", "bonded_neighbours_Å": {"Zr1": "F3 1.89, F2 1.89, F4 1.89, O11 2.20, O5 2.27, C6 2.57"}, "bader_charges_e": {"Zr1": 2.74, "F2": -0.68, "F3": -0.68, "F4": -0.68, "O5": -1.22, "O11": -1.22}, "homo_lumo_gap_eV": {"r²SCAN+rVV10": 5.92, "HSE06-D3(BJ)": 7.34}, "positions_Å": "Zr1 10.70 7.90 8.15; F2 11.64 8.81 9.51; F3 11.64 7.84 6.51; F4 10.68 6.10 8.73; O5 9.46 9.71 7.57; C6 8.43 9.04 7.78; C7 7.03 9.65 7.57; F8 6.36 8.94 6.66; F9 7.11 10.91 7.17; F10 6.35 9.61 8.73; O11 8.50 7.83 8.15"}, {"state": "ZrF₄", "formula": "ZrF₄", "bonded_neighbours_Å": {"Zr1": "F5 1.90, F3 1.90, F2 1.90, F4 1.90"}, "bader_charges_e": {"Zr1": 2.75, "F5": -0.69}}]}, "run_times": ["r²SCAN+rVV10 relaxation in our DFT code, with the learned potential PET-MAD choosing the steps, 11 runs (160 to 171 atoms): 61 to 225 s each on 16 vCPUs (AMD EPYC, AMD EPYC 9755, Intel Xeon, Intel Xeon 6975P-C).", "r²SCAN+rVV10 single point in our DFT code, with a search for lower electronic states, 11 runs (160 to 171 atoms): 142 to 828 s each on 16 vCPUs (AMD EPYC, AMD EPYC 9755, Intel Xeon, Intel Xeon Platinum 8259CL).", "search for low forms with the learned potential PET-MAD and D3(BJ), 5 runs (160 to 171 atoms): 2,609 to 4,687 s each on 16 vCPUs (AMD EPYC, Intel Xeon).", "search for low forms with the learned potential PET-MAD and D3(BJ) (165 atoms): 3,458 s on 32 vCPUs (AMD EPYC).", "rev-vdW-DF2 single point in our DFT code, with a search for lower electronic states, 4 runs (160 to 171 atoms): 96 to 248 s each on 16 vCPUs (AMD EPYC, AMD EPYC 9755).", "RPBE single point in our DFT code, with a search for lower electronic states, 4 runs (160 to 171 atoms): 77 to 177 s each on 16 vCPUs (AMD EPYC, AMD EPYC 9755).", "HSE06-D3(BJ) single point in our DFT code, with a search for lower electronic states, 2 runs (165 to 171 atoms): 23 to 27 s each on one H100.", "ωB97M-V single point in our DFT code, with a search for lower electronic states, 2 runs (165 to 171 atoms): 79 to 87 s each on one H100.", "search for a molecule's low forms with the learned potential OrbMol-v2, 4 runs (2 to 11 atoms): 13 to 22 s each on 8 vCPUs (AMD EPYC, Intel Xeon).", "r²SCAN+rVV10 relaxation of a molecule in our DFT code, with the learned potential OrbMol-v2 choosing the steps, 4 runs (2 to 11 atoms): 12 to 41 s each on 16 vCPUs (AMD EPYC, Intel Xeon).", "r²SCAN+rVV10 single point of a molecule in our DFT code, with a search for lower electronic states, 3 runs (2 to 8 atoms): 32 to 44 s each on 8 vCPUs (AMD EPYC).", "rev-vdW-DF2 single point of a molecule in our DFT code, with a search for lower electronic states, 3 runs (2 to 8 atoms): 18 to 27 s each on 8 vCPUs (AMD EPYC).", "RPBE single point of a molecule in our DFT code, with a search for lower electronic states, 3 runs (2 to 8 atoms): 9 to 14 s each on 8 vCPUs (AMD EPYC).", "HSE06-D3(BJ) single point of a molecule in our DFT code, with a search for lower electronic states, 2 runs (5 to 8 atoms): 12 to 15 s each on one H200.", "ωB97M-V single point of a molecule in our DFT code, with a search for lower electronic states, 2 runs (5 to 8 atoms): 14 to 19 s each on one H200.", "HSE06-D3(BJ) single point of a molecule in our DFT code, with a search for lower electronic states (2 atoms): 19 s on 8 vCPUs (AMD EPYC).", "ωB97M-V single point of a molecule in our DFT code, with a search for lower electronic states (2 atoms): 66 s on 8 vCPUs (AMD EPYC).", "HSE06-D3(BJ) single point in our DFT code, with a search for lower electronic states, 2 runs (160 atoms): 21 to 22 s each on one H200.", "ωB97M-V single point in our DFT code, with a search for lower electronic states, 2 runs (160 atoms): 59 to 61 s each on one H200.", "r²SCAN+rVV10 single point of a molecule in our DFT code, with a search for lower electronic states (11 atoms): 115 s on 16 vCPUs (Intel Xeon).", "rev-vdW-DF2 single point of a molecule in our DFT code, with a search for lower electronic states (11 atoms): 57 s on 16 vCPUs (Intel Xeon).", "RPBE single point of a molecule in our DFT code, with a search for lower electronic states (11 atoms): 14 s on 16 vCPUs (AMD EPYC).", "HSE06-D3(BJ) single point of a molecule in our DFT code, with a search for lower electronic states (11 atoms): 87 s on 16 vCPUs (AMD EPYC).", "ωB97M-V single point of a molecule in our DFT code, with a search for lower electronic states (11 atoms): 299 s on 16 vCPUs (Intel Xeon).", "r²SCAN+rVV10 single point of the bulk crystal in our DFT code, with a search for lower electronic states (30 atoms): 18 s on 16 vCPUs (AMD EPYC).", "rev-vdW-DF2 single point of the bulk crystal in our DFT code, with a search for lower electronic states (30 atoms): 11 s on 16 vCPUs (AMD EPYC).", "RPBE single point of the bulk crystal in our DFT code, with a search for lower electronic states (30 atoms): 10 s on 16 vCPUs (AMD EPYC).", "HSE06-D3(BJ) single point of the bulk crystal in our DFT code, with a search for lower electronic states (30 atoms): 23 s on one H200.", "ωB97M-V single point of the bulk crystal in our DFT code, with a search for lower electronic states (30 atoms): 36 s on one H200."]}